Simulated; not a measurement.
{"formula": "K2Ce2US6", "space_group": "C2/m", "property": "magnetic ground state among collinear orders", "method": {"name": "r²SCAN+rVV10", "program": "dft", "known_error": "On compounds of Ce, Yb and the actinides in our tests, it told rightly whether a magnet has a net moment or is an antiferromagnet in 29 of 41, and gave moments to 30 of 43 that have no magnetic order. Its competing phases and elements may have used any of our builds. Put on one zero, their energies agreed within 0.13 meV per atom in nine of ten, but about one magnetic run in fifty ended in another state."}, "notes": ["The moments are spins alone, and a site's is that within a sphere whose radius is about 0.4 of its atom's shortest bond.", "The values with spin–orbit coupling rest on a further run, with no atom moved and the spins started along c. All the others leave it out. A small change in Ce's spin doesn't show that the coupling matters little.", "r²SCAN leaves the 4f electron of trivalent Ce at the Fermi level, which can make an insulator a metal. A partly filled 4f shell has several states in r²SCAN, and a calculation can end in one that is up to 0.1 eV per atom above the lowest.", "A partly filled 5f shell has several states in r²SCAN, and a calculation can end in one that is up to 0.1 eV per atom above the lowest, with another gap and another ranking of the magnetic orders.", "The moments on uranium are the spins alone, without the orbital moment, which opposes the spin and is usually as large or larger. The real moments on uranium, and their order, may be quite different, or they may vanish.", "r²SCAN puts the filled 5f levels of uranium too high and the empty ones too low, so the real gap may be much wider than r²SCAN's.", "The moment on Ce is the spin alone, without the orbital moment, which opposes the spin and is usually larger."], "caution": "Some of these results are doubtful; see the notes after them.", "values": {"magnetic_order": "antiferromagnetic", "kind_of_order_is_decided_in_this_method": true, "net_moment_μB_per_formula_unit": 0.0, "site_moments_μB": {"Ce": [0.98, -0.98], "U": [1.92, -1.92]}, "with_spin_orbit": {"sizes_of_spin_moments_μB": {"Ce": 0.97, "U": 1.78}}, "without_it_on_the_same_k_points": {"sizes_of_spin_moments_μB": {"Ce": 0.98, "U": 1.91}}, "list_of_orders": [{"order": "the ground state's order (spins opposed in 2/3 of the U–U pairs at 7.20 Å, 1/3 of the Ce–U pairs at 4.16 Å and half at 7.69 Å)", "energy_meV_per_magnetic_atom": -4.4}, {"order": "spins opposed in 2/3 of the U–U pairs at 7.20 Å, 2/3 of the Ce–U pairs at 4.16 Å and half at 7.69 Å", "energy_meV_per_magnetic_atom": -1.6}, {"order": "parallel spins", "energy_meV_per_magnetic_atom": 0}, {"order": "Ce opposed to U (spins opposed in none of the U–U pairs at 7.20 Å, all of the Ce–U pairs at 4.16 Å and all at 7.69 Å)", "energy_meV_per_magnetic_atom": 5.0}]}, "structure": {"cell": {"a": 7.228, "b": 12.443, "c": 7.693, "beta": 108.39}, "sites": [["K", "4g", 0, 0.1699, 0], ["Ce", "4h", 0, 0.3342, 0.5], ["U", "2c", 0, 0, 0.5], ["S", "4i", 0.2472, 0, 0.2988], ["S", "8j", 0.2263, 0.1623, 0.7011]], "relaxed_in": "r²SCAN+rVV10", "starting_structure": "a calculated one from the Alexandria database"}, "ground_state": {"method": "r²SCAN+rVV10", "program": "dft", "energy_above_hull_meV_per_atom": 49}, "notes_on_the_results": {"notes": ["By their coarse meshes of k-points, the list's energies can be several meV off.", "U spins are opposed in half of the U–U pairs at 7.19 Å and in all at 7.23 Å. Ce spins are opposed in all of the Ce–Ce pairs at 4.13 Å and in half at 4.18 Å. The spins form (1 1 −1) layers 1.8 Å apart, three up and three down.", "This is the lowest state found from 12 collinear starts. The list's distances and energies, per Ce or U atom, are from rougher runs with fewer k-points, on the structure relaxed from parallel spins. With the two compared states relaxed and with the full k-points, this state lies 5.4 meV per Ce or U atom below parallel spins. The list leaves out further states, from 0.0 up.", "In its magnetic order, a distortion strains the crystal by up to 0.2%, which is averaged out in the structure that is given."]}}